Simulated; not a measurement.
{"formula": "Au2Bi3", "space_group": "C2/c", "property": "orbital make-up of the electronic states", "method": {"name": "r²SCAN+rVV10, with Löwdin's projections of the states", "program": "our DFT code", "known_error": "In our tests on 61 crystals, our DFT code and VASP agreed within 0.05 eV on a centre and 1 point on a share nine times in ten, but another choice of orbitals often changes a share by 10 to 60% of itself, and typically moves a centre by 0.1 eV, or by 0.3 for an early metal's d and 0.7 for a metal's p."}, "notes": ["Our DFT code projects the states on free atoms' orbitals, made orthogonal by Löwdin's method, and our own script averages over energy, so counts and shares are approximate.", "A shell's centre is the mean energy of the middle 80% of its filled states, over all its element's atoms, and its marks are the means around their 10% and 90% points. Its count includes its share of the bonds, so a formally empty shell has one too.", "Energies are from the Fermi level, and states are counted down to −12 eV, or −17 for Bi 6s and Bi 6p. A shell may have gaps between its marks, so its centre is a mean and needn't be a level. Weight in a distant band can pull a mark far out, and the centre too.", "Densities of states are of both spins, and are converged to about 5%, except beside narrow peaks and in dips. Those at the Fermi level are averaged over about 0.1 eV, so beside a steep edge they take in its tail.", "The rest of the states lies in shells that aren't named, such as most elements' outer s, or in no orbital, as between the atoms. Most metals' empty p shells aren't projected on, so their neighbours' counts and shares take in part of that weight.", "These states are calculated without spin–orbit coupling, which would split Au 5d and Bi 6p."], "values": {"filled_shells": {"Au 5d": {"electrons_per_atom": 9.6, "centre_eV": -4.95, "lower_mark_eV": -5.9, "upper_mark_eV": -3.6}, "Bi 6s": {"electrons_per_atom": 1.9, "centre_eV": -10.99, "lower_mark_eV": -12.4, "upper_mark_eV": -5.0}, "Bi 6p": {"electrons_per_atom": 3.2, "centre_eV": -3.03, "lower_mark_eV": -6.4, "upper_mark_eV": -0.6}}, "states_at_the_fermi_level_per_eV_per_atom": 0.43, "mean_states_per_eV_per_atom_in_ranges_from_the_fermi_level": {"−1.5 to 0 eV": 0.47, "−0.3 to 0 eV": 0.44, "0 to 0.3 eV": 0.4, "0 to 1.5 eV": 0.44}, "shares_at_the_fermi_level_percent": {"Bi 6p": 78, "Au 5d": 9, "Bi 6s": 4, "the rest": 9}, "states_at_the_fermi_level_per_eV_per_atom_of_its_element": {"Au 5d": 0.098, "Bi 6s": 0.029, "Bi 6p": 0.55}}, "structure": {"cell": {"a": 11.404, "b": 7.915, "c": 7.07, "beta": 120.31}, "sites": [["Au", "8f", 0.0842, 0.2461, 0.1467], ["Bi", "4e", 0, 0.5763, 0.25], ["Bi", "8f", 0.1766, 0.0623, 0.5676]], "relaxed_in": "r²SCAN+rVV10", "starting_structure": "a calculated one from the Alexandria database"}, "ground_state": {"method": "r²SCAN+rVV10", "program": "our DFT code", "energy_above_hull_meV_per_atom": 60, "magnetic_order": "none"}, "notes_on_the_results": {"notes": ["Within 1.5 eV of the Fermi level the density of states, per eV and atom and averaged over about 0.1 eV, is highest (0.59) at −1.45 eV. Within 1.5 eV of the Fermi level it is lowest (0.38) at +0.55 eV.", "The remaining notes are on the crystal's structure and ground state.", "Another structure of this formula, one from Alexandria in space group P2_1/m, lies 18 meV per atom below the crystal."]}, "run_times": {"this_property": ["Our DFT code, r²SCAN+rVV10 single point with density of states (10 atoms, 6×6×6 k-mesh, 11×11×11 k-mesh for the density of states): 91 s on 16 vCPUs (Intel Xeon)."]}}